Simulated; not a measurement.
{"formula": "Fe3O2(PO4)2", "space_group": "P2_1/c", "property": "Bader charges", "method": {"name": "r²SCAN+U (U = 2.5 eV on Fe), with Bader's analysis of the density", "program": "our DFT code", "known_error": "In our tests on over 100 crystals, our DFT code's and VASP's mean charges of an element differed by 0.01 e in the median, and by about 0.3 e at most, in perchlorates, where our DFT code's match a calculation with all the electrons."}, "notes": ["Sites are numbered by element in the order of the structure's list, and are given only where an element's atoms differ by 0.05 e or more.", "A Bader charge is not an oxidation state: in a salt it's usually smaller, and in an alloy it also counts how the atoms share the space.", "Our own script averages the atoms' charges, and gives any maximum of the density on a bond between two like atoms of a non-metal or metalloid to those atoms.", "The remaining notes are on the crystal's structure and ground state.", "In our tests on oxides, the gap in r²SCAN with a U missed measured ones by 0.5 eV on average, and was about as often too wide as too narrow.", "r²SCAN+U can choose the wrong magnetic order, or give one to a crystal that really has none."], "caution": "The crystal's structure or ground state is in some doubt; see the notes after the results.", "values": {"mean_charges_e": {"Fe": 2.02, "P": 3.91, "O": -1.39}, "charges_of_unlike_sites_e": {"O1": -1.45, "O2": -1.47, "O3": -1.06, "O4": -1.48, "O5": -1.48}, "mean_basin_volumes_Å3": {"Fe": 7.6, "P": 2.7, "O": 14.4}}, "structure": {"cell": {"a": 7.351, "b": 7.249, "c": 7.329, "beta": 118.24}, "sites": [["Fe", "2a", 0, 0, 0], ["Fe", "4e", 0.2583, 0.2226, 0.774], ["P", "4e", 0.2541, 0.633, 0.9935], ["O", "4e", 0.0715, 0.7285, 0.4069], ["O", "4e", 0.2124, 0.5093, 0.8054], ["O", "4e", 0.2004, 0.1468, -0.0044], ["O", "4e", 0.252, 0.5168, 0.1646], ["O", "4e", 0.4527, 0.7406, 0.0668]], "relaxed_in": "r²SCAN+U (U = 2.5 eV on Fe)", "starting_structure": "a calculated one from the Materials Project"}, "ground_state": {"method": "r²SCAN+U", "program": "our DFT code", "energy_above_hull_meV_per_atom": 59, "magnetic_order": "antiferromagnetic"}, "notes_on_the_results": {"notes": ["The remaining notes are on the crystal's structure and ground state.", "Learned potentials relaxed some other structures of this formula and put them higher, and DFT didn't calculate them, so one may still be lower.", "In its magnetic order, a distortion shifts atoms by up to 0.02 Å, which is averaged out in the structure that is given."]}, "run_times": {"this_property": ["Our DFT code, r²SCAN+U single point with Bader charges (30 atoms, 5×5×5 k-mesh, spin-polarised): 2.7 min on 16 vCPUs (AMD EPYC)."]}}